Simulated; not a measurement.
{"subject": "A step of wet etching: the Sn–O bond of Sn(OH)₃–OSi(OH)₃, attacked in water by water, with 3 further water molecules", "context": "The cluster is a free molecule that stands for one site of a silicate of Sn, with no lattice to hold it. A metal starts with at most four neighbours here, fewer than it has in many solids, and so may react far more easily than its film. Its levels include its uptake of water, which is taken to be fast, so they aren't like for like with a nonmetal's. It can take up only the case's own few waters, which it shares with any second metal, so it may still have too few. The etchant is met in rinses and every aqueous bath. Clusters and etchants are crossed systematically, so this needn't be a workable etch, and one step's rate isn't a film's etch rate.", "cluster_smiles": "O[Si](O)(O)[O:2][Sn:1]([OH])([OH])[OH]", "etchant_smiles": "[OH2:3]", "numbered_atoms": "1 is the centre, 2 leaves it, and 3 or an atom like it attacks. Protons on N, O, S and halogens are free to move, so the names are of the starting forms.", "total_charge": 0, "method": {"search": "A learned potential (OrbMol-v2), with a correction for the solvent that we fitted to DFT, searched at random for the complexes, intermediates and saddles, with protons passing directly or by way of the other molecules. It kept only paths on which the named etchant breaks the named bond, though a water may bind the centre too, and which leave the cluster's other bonds whole. So an attack by another of the molecules, on another bond or on a capping group may be faster. It also left out structures with a further bridge to a metal, which can be much lower. Most of that search ran on a quicker network that we taught to copy the potential, which then refined the lowest. A second search tried more of the waters on each metal, and other ways of sharing them and their protons, at the minima and saddles of the likelier paths, and a third did so again at those that then seemed to decide the barrier. DFT converged those that seemed clearly lower, and ωB97M-V chose among them. B3LYP-D4 binds each of a metal's ligands about 10 kJ/mol more weakly than ωB97M-V. That, and its liking for H₃O⁺, were then allowed for in choosing those forms, the paths and the side wells. All structures are closed shells, so no path by way of radicals, or of the solid's own electrons and holes, was searched.", "structures_and_vibrations": "B3LYP-D4 in PySCF, in a C-PCM continuum of water with SMD's radii (but at least 2 Å for metals), then converged the lowest candidates, followed each saddle downhill to both its ends by relaxations in short steps, and gave the vibrations, by differences of its forces. Its basis is def2-SVP on H to F, and def2-TZVP on heavier atoms without the main groups' f functions, with diffuse functions on N, chalcogens and halogens. Every structure, vibration and energy here is from DFT or beyond. ", "energies": "Final energies are single points by PySCF, in the def2-TZVPD basis with density fitting, in SMD's continuum of water at 25 °C, with SMD18's radii for Br and I and at least 2 Å for each metal. Elements past Kr have def2's scalar-relativistic core potentials, and there is no other relativity, no spin–orbit coupling and no counterpoise correction. The second continuum is C-PCM, with 1.2 times the van der Waals radii (1.32 Å for H, and at least 2.4 Å for metals) and no surface tensions. The values in a vacuum are on the same structures. There most ions with two or more negative charges don't bind their last electrons, which only the basis holds in. CCSD(T) is a composite estimate of its basis limit in a vacuum, with ωB97M-V's solvation energy added: Hartree–Fock in quadruple zeta, MP2's correlation extrapolated from triple and quadruple zeta (both by PySCF), and Psi4's DLPNO-CCSD(T) less its local MP2 in triple zeta, with its normal cut-offs, but for a tight one on pairs and looser ones on triples. The bases are jun-cc-pV(n+d)Z for H, B to F and Al to Cl, cc-pwCVnZ for the d block, and aug-cc-pwCVnZ less its highest diffuse shell for the heavier p block, with core potentials from Cu on. The d block's outer cores and the heavier p block's d shells are correlated, and other cores are frozen. On 14 small reactions of ours, the local approximation was 0.014 eV (0.6% of their mean size) from canonical CCSD(T) on average, and at most 0.04 eV (3%), and bound every complex a little too weakly.", "charges_and_bond_orders": "Charges, Wiberg's bond orders (both in intrinsic atomic orbitals) and frontier levels are ωB97M-V's in SMD. Atoms are numbered by their lines in that point's own structure, and angles are in degrees.", "free_energies": "A free energy adds to each method's energy the zero-point and thermal terms of a rigid rotor and harmonic oscillator, with Grimme's free-rotor entropy for soft modes, at 1 mol/L. Each state is the lowest arrangement that was found for it, with no symmetry number or entropy of conformers, so values are for one bond. Changes of conformer and of hydrogen bonds, the moves of protons away from an intermediate's centre or within the reactants' and products' complexes, and a metal's uptake of water are all taken to be fast.", "barriers_and_rates": "The barrier is the largest rise in free energy along the path, from the separate reactants, their complex, or any intermediate that is reached before that rise's top. B3LYP-D4, with estimated thermal terms, judges which minima off the path are so reached. But where such a minimum seemed deep enough to raise the barrier, and its way in lay within about 30 kJ/mol of that top, ωB97M-V at 25 °C settles it for all methods. Every method's barrier is along the path that is lowest by ωB97M-V, which needn't be its own lowest. Rates are Eyring's, with no tunnelling or recrossing. The continuum is that of pure water at 25 °C at every temperature, which is a rough stand-in for a hot or concentrated bath, and its own entropy is counted in the energy. Bringing molecules together costs a gas's entropy here, so a barrier from the separate reactants probably grows too fast with temperature, by roughly 15 kJ/mol in 100 K, and these rates give no reliable activation energy."}, "known_errors": "These calculations missed their check against measurements, in every method. On 31 measured rates of molecules in water, ωB97M-V's barriers are 13 kJ/mol (17%) off on average, which is over a hundredfold in rate. It orders 49 of 53 clearly different pairs of molecules' rates rightly, but its differences are about as far off as the measured ones are large. Against 19 etch rates of Si, Ge and their compounds, each taken as one site's barrier, it's 27 kJ/mol (30%) off, and orders only 16 of 21 clear pairs rightly, so it doesn't predict selectivities. Its 22 activation energies are 30 kJ/mol (51%) too low on average. No molecule tested an oxidation, fluoride's attack on Si, or any bond of Si or Ge but Si–O, and nothing tested HfO₂, ZrO₂, a low-k film or any III–V compound but AlN. For metals, ωB97M-V's barriers are 15 kJ/mol (29%) too low on average for eight exchanges on dissolved Al and Ga. Against nine etch rates of metals' oxides they are 44 (54%) too low, and order only 8 of 14 clear pairs rightly. In our own tests, three new searches in place of the one, with an earlier and less thorough way of following them up, moved 102 barriers by 4 kJ/mol (6%) on average, 13 of them by over 10, and by at most 26. Converging and vibrating the structures again in a triple-zeta basis on every atom moved 21 smaller cases' barriers by 1.2 kJ/mol (1.4%) on average, and by at most 4. The forces leave out the grid's response. Adding it, on a finer grid, moved 34 structures' free energies by 0.3 kJ/mol on average (0.4% of a typical barrier), and by at most 3.", "separate_reactants": {"about": "The zero of every level is the cluster alone at 1 mol/L, and the etchant together with its waters at 13.8 mol/L, which is pure water's 55.3 shared among such clusters, each in the continuum. Its metal has taken up no more water there, so the other levels include any that it then binds.", "cluster": {"centre": "Sn6", "centre's_charge": 2.06, "centre's_neighbours": [{"atoms": "Sn6–O5", "group": "O(Si), which leaves", "length_ang": 1.978, "bond_order": 0.63, "charge": -1.03, "hydrogen_bonds_accepted": 0}, {"atoms": "Sn6–O7", "group": "OH", "length_ang": 1.991, "bond_order": 0.67, "charge": -0.89, "hydrogen_bonds_accepted": 1, "angle_from_the_leaving_atom": 98}, {"atoms": "Sn6–O8", "group": "OH", "length_ang": 1.969, "bond_order": 0.74, "charge": -0.9, "hydrogen_bonds_accepted": 0, "angle_from_the_leaving_atom": 113}, {"atoms": "Sn6–O9", "group": "OH", "length_ang": 1.967, "bond_order": 0.74, "charge": -0.9, "hydrogen_bonds_accepted": 0, "angle_from_the_leaving_atom": 111}], "highest_filled_eV": -11.236, "lowest_empty_eV": -0.272}, "etchant_with_its_waters": {"molecules": "4 H₂O", "highest_filled_eV": -11.552}}, "mechanism": "hydrolysis, in which the metal's uptake of water isn't counted as a step of its own", "lowest_path_found": [{"point": "the reactants' complex", "molecules": "SiSnH₁₀O₉ + 2 H₂O", "free_energy_at_25_C_kJ_per_mol": {"ωB97M-V": -44.8, "PBE0-D3(BJ)": -36.3, "r²SCAN-D4": -54.3, "LC-ωPBE-D3(BJ)": -40.4, "ωB97M-V in C-PCM": -51.1}, "energy_without_thermal_terms_by_ωB97M-V_kJ_per_mol": -109.7, "centre": "Sn6", "centre's_charge": 1.97, "centre's_neighbours": [{"atoms": "Sn6–O5", "group": "O(Si), which leaves", "length_ang": 2.019, "bond_order": 0.55, "charge": -1.05, "hydrogen_bonds_accepted": 0}, {"atoms": "Sn6–O7", "group": "OH", "length_ang": 2.02, "bond_order": 0.62, "charge": -0.95, "hydrogen_bonds_accepted": 0, "angle_from_the_leaving_atom": 161}, {"atoms": "Sn6–O8", "group": "OH", "length_ang": 2.043, "bond_order": 0.56, "charge": -0.91, "hydrogen_bonds_accepted": 1, "angle_from_the_leaving_atom": 94}, {"atoms": "Sn6–O9", "group": "OH", "length_ang": 2.051, "bond_order": 0.55, "charge": -0.92, "hydrogen_bonds_accepted": 1, "angle_from_the_leaving_atom": 92}, {"atoms": "Sn6–O10", "group": "OH₂", "length_ang": 2.197, "bond_order": 0.34, "charge": -0.72, "hydrogen_bonds_accepted": 0, "angle_from_the_leaving_atom": 83}, {"atoms": "Sn6–O11", "group": "OH₂", "length_ang": 2.28, "bond_order": 0.27, "charge": -0.7, "hydrogen_bonds_accepted": 0, "angle_from_the_leaving_atom": 81}]}, {"point": "held point 1", "what": "No lower saddle was found for this part, in which Sn6–O5 breaks. In its place this is the structure relaxed with O5–Sn6 held apart, from which DFT falls to the bonded side when it's let go.", "force_left_on_that_bond_eV_per_ang": 0.07, "free_energy_at_25_C_kJ_per_mol": {"ωB97M-V": 1.0, "PBE0-D3(BJ)": 1.2, "r²SCAN-D4": -11.1, "LC-ωPBE-D3(BJ)": 5.6, "ωB97M-V in C-PCM": 0.7}, "energy_without_thermal_terms_by_ωB97M-V_kJ_per_mol": -69.5, "centre": "Sn6", "centre's_charge": 1.98, "centre's_neighbours": [{"atoms": "Sn6–O5", "group": "OH(Si), which leaves", "length_ang": 3.648, "bond_order": 0, "charge": -0.91, "hydrogen_bonds_accepted": 1}, {"atoms": "Sn6–O7", "group": "OH", "length_ang": 1.996, "bond_order": 0.67, "charge": -0.95, "hydrogen_bonds_accepted": 0, "angle_from_the_leaving_atom": 51}, {"atoms": "Sn6–O8", "group": "OH", "length_ang": 2.012, "bond_order": 0.61, "charge": -0.88, "hydrogen_bonds_accepted": 1, "angle_from_the_leaving_atom": 83}, {"atoms": "Sn6–O9", "group": "OH₂", "length_ang": 2.246, "bond_order": 0.31, "charge": -0.72, "hydrogen_bonds_accepted": 0, "angle_from_the_leaving_atom": 86}, {"atoms": "Sn6–O10", "group": "OH", "length_ang": 1.985, "bond_order": 0.7, "charge": -0.92, "hydrogen_bonds_accepted": 0, "angle_from_the_leaving_atom": 160}, {"atoms": "Sn6–O11", "group": "OH", "length_ang": 2.049, "bond_order": 0.57, "charge": -0.91, "hydrogen_bonds_accepted": 1, "angle_from_the_leaving_atom": 82}]}, {"point": "the products' complex", "molecules": "SnH₈O₆ + SiH₄O₄ + H₂O", "free_energy_at_25_C_kJ_per_mol": {"ωB97M-V": -29.0, "PBE0-D3(BJ)": -22.3, "r²SCAN-D4": -40.2, "LC-ωPBE-D3(BJ)": -24.4, "ωB97M-V in C-PCM": -30.1}, "energy_without_thermal_terms_by_ωB97M-V_kJ_per_mol": -91.8, "centre": "Sn6", "centre's_charge": 1.96, "centre's_neighbours": [{"atoms": "Sn6–O5", "group": "OH(Si), which leaves", "length_ang": 4.092, "bond_order": 0, "charge": -0.95, "hydrogen_bonds_accepted": 0}, {"atoms": "Sn6–O7", "group": "OH", "length_ang": 2.064, "bond_order": 0.52, "charge": -0.87, "hydrogen_bonds_accepted": 2}, {"atoms": "Sn6–O8", "group": "OH", "length_ang": 2.025, "bond_order": 0.58, "charge": -0.9, "hydrogen_bonds_accepted": 1}, {"atoms": "Sn6–O10", "group": "OH", "length_ang": 2.034, "bond_order": 0.58, "charge": -0.9, "hydrogen_bonds_accepted": 1}, {"atoms": "Sn6–O11", "group": "OH", "length_ang": 2.015, "bond_order": 0.63, "charge": -0.94, "hydrogen_bonds_accepted": 0}, {"atoms": "Sn6–O12", "group": "OH₂", "length_ang": 2.251, "bond_order": 0.31, "charge": -0.72, "hydrogen_bonds_accepted": 0}, {"atoms": "Sn6–O13", "group": "OH₂", "length_ang": 2.279, "bond_order": 0.28, "charge": -0.7, "hydrogen_bonds_accepted": 0}]}], "barrier": {"at_25_C_kJ_per_mol": {"ωB97M-V": 45.8, "PBE0-D3(BJ)": 37.6, "r²SCAN-D4": 43.2, "LC-ωPBE-D3(BJ)": 46.0, "ωB97M-V in C-PCM": 51.8}, "range_over_the_methods_kJ_per_mol": 14.2, "that_range_as_percent_of_ωB97M-V's_barrier": 31, "by_ωB97M-V_it_runs": "from the reactants' complex to held point 1", "its_parts_by_ωB97M-V_kJ_per_mol": {"energy_in_a_vacuum": 39.7, "the_continuum": 0.5, "zero_point_energy": 1.3, "thermal_enthalpy": -4.3, "minus_T_times_entropy": 8.6}, "the_same_rise_by_the_structures'_B3LYP-D4_kJ_per_mol": 38.6}, "rates": [{"celsius": 25, "barrier_by_ωB97M-V_kJ_per_mol": 45.8, "log10_of_the_rate_per_second_in_pure_water": {"ωB97M-V": 4.8, "PBE0-D3(BJ)": 6.2, "r²SCAN-D4": 5.2, "LC-ωPBE-D3(BJ)": 4.7, "ωB97M-V in C-PCM": 3.7}}, {"celsius": 80, "barrier_by_ωB97M-V_kJ_per_mol": 47.3, "log10_of_the_rate_per_second_in_pure_water": {"ωB97M-V": 5.9, "PBE0-D3(BJ)": 7.1, "r²SCAN-D4": 6.3, "LC-ωPBE-D3(BJ)": 5.8, "ωB97M-V in C-PCM": 5.0}}, {"celsius": 160, "barrier_by_ωB97M-V_kJ_per_mol": 49.7, "log10_of_the_rate_per_second_in_pure_water": {"ωB97M-V": 7.0, "PBE0-D3(BJ)": 8.0, "r²SCAN-D4": 7.3, "LC-ωPBE-D3(BJ)": 6.9, "ωB97M-V in C-PCM": 6.2}}], "net_reaction": {"about": "That bond's reaction with the neutral reagent, between separate molecules in the continuum with no explicit water, each at 1 mol/L but for water, which is pure. Against eight measured equilibria, ωB97M-V's net reactions are 28 kJ/mol (109%) too favourable for the four in which HF replaces a borate's OH, and 6 (47%) off on average for the rest.", "smiles": "O + O[Si](O)(O)[O][Sn]([OH])([OH])[OH] >> O[Si](O)(O)O + [OH][Sn]([OH])([OH])[OH]", "free_energy_at_25_C_kJ_per_mol": {"ωB97M-V": -6.4, "PBE0-D3(BJ)": -5.8, "r²SCAN-D4": -7.1, "LC-ωPBE-D3(BJ)": -4.6, "CCSD(T)": -5.3, "ωB97M-V in C-PCM": -5.3}, "energy_without_thermal_terms_by_ωB97M-V_kJ_per_mol": 20.4}, "starts_in_the_search": 13008, "doubts": ["Some of these results are doubtful; see the notes after them."], "series": ["M(OH)₃–OSi(OH)₃, in which what changes is the element M", "Sn(OH)₃–OSi(OH)₃ with each etchant"], "structures_ang": {"the separate cluster": ["O 0.504 0.751 -1.901", "Si 0.842 1.477 -0.471", "O 2.439 1.799 -0.317", "O 0.208 2.984 -0.417", "O 0.300 0.541 0.753", "Sn -0.671 -1.180 0.846", "O -0.505 -1.707 -1.067", "O -2.489 -0.993 1.578", "O 0.161 -2.402 2.144", "H 0.115 -0.151 -1.858", "H 3.061 1.056 -0.338", "H -0.752 3.082 -0.500", "H -1.252 -2.238 -1.394", "H -3.032 -0.382 1.050", "H 1.071 -2.635 1.892"], "the reactants' complex": ["O -0.515 -0.072 3.611", "Si 0.041 0.611 2.219", "O -0.724 2.056 2.071", "O 1.656 0.789 2.453", "O -0.230 -0.310 0.917", "Sn 0.883 -0.795 -0.696", "O 1.564 -1.801 -2.310", "O 0.828 1.087 -1.491", "O 2.637 -0.588 0.346", "O -1.079 -1.322 -1.533", "O 0.697 -2.867 0.236", "O -2.905 0.481 -1.136", "O -1.191 2.516 -0.571", "H -1.470 -0.042 3.772", "H -0.907 2.343 1.141", "H 2.193 0.339 1.747", "H -0.402 2.058 -0.990", "H 0.947 1.072 -2.453", "H 3.304 -0.126 -0.187", "H -1.809 -0.628 -1.384", "H -1.066 -1.529 -2.482", "H 0.659 -2.861 1.208", "H 1.412 -3.481 -0.005", "H -2.385 1.294 -0.908", "H -3.418 0.272 -0.340", "H 2.529 -1.893 -2.262", "H -1.248 3.396 -0.970"], "held point 1": ["O 0.659 0.949 -2.658", "Si 1.823 0.311 -1.709", "O 3.272 0.654 -2.398", "O 1.830 -1.315 -1.649", "O 1.726 0.932 -0.189", "Sn -0.537 -1.452 1.390", "O 1.107 -0.588 2.122", "O -1.695 -1.004 -0.194", "O -1.636 0.342 2.176", "O -1.456 -2.502 2.802", "O 0.467 -2.782 0.199", "O -1.734 1.320 -1.467", "O -0.505 2.263 0.708", "H -0.250 1.096 -2.291", "H 3.449 1.574 -2.642", "H 1.315 -1.837 -0.978", "H 1.537 -0.088 1.395", "H -1.531 -1.653 -0.899", "H -1.516 0.478 3.132", "H -1.258 1.158 1.730", "H -1.229 -3.444 2.737", "H 1.163 -3.243 0.696", "H -1.058 2.169 -0.109", "H -1.833 0.443 -1.000", "H 0.974 1.518 0.075", "H -2.571 1.499 -1.921", "H -0.513 3.203 0.944"], "the products' complex": ["O -4.441 -1.641 0.101", "Si -2.969 -0.924 0.119", "O -2.642 -0.312 -1.365", "O -2.965 0.269 1.241", "O -1.936 -2.129 0.512", "Sn 0.893 0.819 0.290", "O 0.537 -1.148 0.806", "O -0.169 0.678 -1.428", "O 2.255 -2.474 -0.829", "O -0.713 1.703 1.171", "O 2.175 1.277 1.776", "O 2.626 0.129 -0.970", "O 1.567 2.817 -0.572", "H -5.217 -1.100 -0.103", "H -1.729 0.080 -1.462", "H -2.149 0.847 1.258", "H 0.812 -1.314 1.722", "H 0.353 0.285 -2.145", "H 1.815 -2.860 -1.602", "H 1.525 -2.204 -0.214", "H -0.494 2.030 2.058", "H 2.989 0.752 1.714", "H 0.905 3.252 -1.139", "H 2.636 -0.877 -1.025", "H -0.992 -1.833 0.638", "H 3.501 0.405 -0.648", "H 1.825 3.475 0.097"]}, "notes_on_the_results": {"doubts": ["The highest point of the climb is held point 1, and no saddle, so the barrier is only a rough one."]}, "run_times": ["search by a learned potential (OrbMol-v2) plus a model of solvation (27 atoms): 758 s on 32 vCPUs (AMD EPYC).", "convergence of saddles, with the descents to their ends, by B3LYP-D4 in C-PCM water, in PySCF (27 atoms): 523 s on 16 vCPUs (AMD EPYC).", "relaxation of the lowest candidates by B3LYP-D4 in C-PCM water, in PySCF, 3 runs (27 atoms): 424 to 462 s each on 16 vCPUs (Intel Xeon).", "search by a learned potential (OrbMol-v2) plus a model of solvation, 6 runs (12 to 27 atoms): 147 to 947 s each on 16 vCPUs (AMD EPYC).", "vibrations by B3LYP-D4 in C-PCM water, in PySCF, 4 runs (27 atoms): 445 to 724 s each on 32 vCPUs (AMD EPYC).", "def2-TZVPD single points in PySCF, in four functionals in SMD water, and in ωB97M-V also in C-PCM and a vacuum, 4 runs (27 atoms): 643 to 743 s each on 8 vCPUs (AMD EPYC).", "relaxation of the lowest candidates by B3LYP-D4 in C-PCM water, in PySCF (15 atoms): 231 s on 8 vCPUs (AMD EPYC).", "vibrations by B3LYP-D4 in C-PCM water, in PySCF (15 atoms): 227 s on 16 vCPUs (AMD EPYC).", "relaxation of the lowest candidates by B3LYP-D4 in C-PCM water, in PySCF, 4 runs (3 to 12 atoms): 17 to 133 s each on 4 vCPUs (AMD EPYC).", "vibrations by B3LYP-D4 in C-PCM water, in PySCF, 4 runs (3 to 12 atoms): 7 to 235 s each on 4 vCPUs (AMD EPYC, Intel Xeon).", "search by a learned potential (OrbMol-v2) plus a model of solvation, 3 runs (3 to 9 atoms): 10 to 208 s each on 4 vCPUs (AMD EPYC).", "def2-TZVPD single points in PySCF, in four functionals in SMD water, and in ωB97M-V also in C-PCM and a vacuum, 5 runs (3 to 15 atoms): 18 to 347 s each on 4 vCPUs (AMD EPYC, Intel Xeon)."]}